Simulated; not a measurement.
{"formula": "ScSi4B18C", "space_group": "C2/m", "property": "relaxed structure and formation energy", "method": {"name": "r²SCAN", "program": "dft", "known_error": "On alloys and other crystals with few anions or none in our tests, it missed measured formation enthalpies by 0.05 eV per atom and volumes by 1.5% on average. Its competing phases and elements may have used one too. Put on one zero, their energies agreed within 0.13 meV per atom in nine of ten, but about one magnetic run in fifty ended in another state."}, "notes": ["A learned potential took the relaxation's first steps, and DFT finished it. No distortion of lower symmetry was looked for, except any that an order of spins or orbitals brings, so the crystal may be unstable against one.", "The hull is built from a list of measured and predicted phases of these elements, in the same method. Most of those were relaxed by a learned potential and then loosely by DFT, which in a few left the potential's cell as it was.", "In our tests the cohesive energies of 22 transition metals missed by 0.4 eV per atom on average, and a compound carries its elements' errors in proportion.", "A label such as Si1 counts that element's sites, in the structure's order.", "Our list of phases has no other structure of this formula, so none was compared.", "In an intermetallic compound, boride, carbide or silicide of a transition metal, the gap in r²SCAN can be too wide as well as too narrow."], "values": {"formation_energy_eV_per_atom": -0.199, "energy_above_hull_meV_per_atom": 0, "cohesive_energy_eV_per_atom": 6.11, "band_gap_eV": 1.12, "gap_is_direct": false, "least_direct_gap_eV": 1.2, "density_g_per_cm3": 2.63, "volume_Å3_per_atom": 9.57, "magnetic_order": "none", "dimensions_of_bonding": 3, "is_polar": false, "nearest_neighbours_Å": {"B–C": 1.65, "B–B": 1.7, "Si–B": 1.99, "Si–Si": 2.31, "Sc–B": 2.7}, "neighbours": {"Sc": "12 B at 2.70 to 2.90 Å and 6 Si (2 at 2.80, 2 at 2.82 and 2 at 3.26 Å)", "Si1": "4 Si (2 at 2.31 and 2 at 2.32 Å) and 2 Sc at 3.26 Å", "Si2": "3 B (2 at 2.01 and 1 at 2.03 Å), 1 Si at 2.32 Å and 2 Sc at 2.80 Å", "Si3": "3 B (2 at 1.99 and 1 at 2.04 Å), 1 Si at 2.31 Å and 1 Sc at 2.82 Å [SiB₃, with angles of 98, 110 and 114°]", "B1": "5 B (4 at 1.78 and 1 at 1.83 Å), 1 Si at 2.03 Å and 2 Sc at 2.90 Å", "B2 and B6": "1 C at 1.65 to 1.67 Å and 5 B at 1.79 to 1.86 Å", "B3, B7 and B10": "5 B at 1.76 to 1.83 Å, 1 Si at 1.99 to 2.04 Å and 1 Sc at 2.74 to 2.88 Å", "B4 and B8": "6 B at 1.73 to 1.85 Å and 1 Sc at 2.70 Å", "B5": "5 B at 1.76 to 1.81 Å and 1 Si at 1.99 Å", "B9": "6 B at 1.70 to 1.86 Å", "C": "3 B (1 at 1.65 and 2 at 1.67 Å) and 1 C at 1.66 Å"}, "lowest_mixture_of_other_formulas": [{"formula": "Sc2Si9B36C", "space_group": "Cm", "share_of_atoms": 0.875, "formation_energy_eV_per_atom": -0.192, "structure_is_by_analogy": true}, {"formula": "B4C", "space_group": "Cm", "share_of_atoms": 0.104, "formation_energy_eV_per_atom": -0.127, "structure_is_from": "the Materials Project"}, {"formula": "ScB2", "space_group": "P6/mmm", "share_of_atoms": 0.016, "formation_energy_eV_per_atom": -0.903, "structure_is_from": "the Materials Project"}, {"formula": "SiC", "space_group": "P6_3mc", "share_of_atoms": 0.005, "formation_energy_eV_per_atom": -0.3, "structure_is_from": "the Materials Project"}], "energy_above_that_mixture_meV_per_atom": -2}, "structure": {"cell": {"a": 12.193, "b": 9.961, "c": 7.83, "beta": 104.95}, "sites": [["Sc", "4e", 0.25, 0.25, 0], ["Si", "4i", 0.0715, 0, 0.9273], ["Si", "4i", 0.2357, 0, 0.1572], ["Si", "8j", 0.0403, 0.1932, 0.7575], ["B", "4i", 0.376, 0, 0.0627], ["B", "4i", 0.4881, 0, 0.7694], ["B", "8j", 0.035, 0.356, 0.9135], ["B", "8j", 0.1101, 0.41, 0.1265], ["B", "8j", 0.118, 0.2045, 0.393], ["B", "8j", 0.142, 0.3705, 0.4881], ["B", "8j", 0.1574, 0.2192, 0.6246], ["B", "8j", 0.1972, 0.3235, 0.3007], ["B", "8j", 0.2117, 0.0851, 0.5219], ["B", "8j", 0.2386, 0.1537, 0.325], ["C", "4i", 0.4482, 0, 0.5509]], "relaxed_in": "r²SCAN", "before_relaxation": {"source": "a guess, made by putting other elements into another crystal's structure, and relaxing or resizing it with learned potentials", "space_group": "C2/m", "cell": {"a": 12.181, "b": 9.98, "c": 7.829, "beta": 104.81}, "sites": [["Sc", "4e", 0.25, 0.25, 0], ["Si", "4i", 0.0716, 0, 0.9267], ["Si", "4i", 0.234, 0, 0.1543], ["Si", "8j", 0.0397, 0.1917, 0.7582], ["B", "4i", 0.3749, 0, 0.0635], ["B", "4i", 0.4884, 0, 0.7704], ["B", "8j", 0.0352, 0.3552, 0.9133], ["B", "8j", 0.1104, 0.4096, 0.1262], ["B", "8j", 0.1178, 0.2044, 0.3933], ["B", "8j", 0.1417, 0.3701, 0.4882], ["B", "8j", 0.1571, 0.2195, 0.6256], ["B", "8j", 0.1972, 0.3237, 0.3005], ["B", "8j", 0.2116, 0.0852, 0.5218], ["B", "8j", 0.2381, 0.1531, 0.324], ["C", "4i", 0.448, 0, 0.5514]]}}, "notes_on_the_results": {"notes": ["The formation energy is relative to hcp Sc (ferromagnetic in r²SCAN, unlike the real metal; the moments lower it by about 40 meV per atom), diamond Si, α-rhombohedral B and graphite.", "The relaxed crystal is itself among the listed phases, one built by analogy with a form of TbSi₄B₁₈C.", "No moments survive from a start with parallel spins.", "The band gap is indirect, from a point near k = (0.52, 0.03, −0.22) to Γ. At their nearest, the two edges' k-points lie 0.29 Å⁻¹ apart. The least direct gap lies at Γ. Here k is in the reciprocal axes of the conventional cell."]}, "run_times": {"relaxation_and_ground_state": ["The learned potential PET-MAD, first guess at the structure, which DFT may not use (48 atoms): 13 s on 4 vCPUs (AMD EPYC).", "r²SCAN single point, 2 runs (48 atoms): 10 s (24 k-points, spin-polarised) and 10 s (105 k-points) on 16 vCPUs (AMD EPYC).", "r²SCAN relaxation (48 atoms, 24 k-points, 6 steps): 12 s on 16 vCPUs (AMD EPYC).", "r²SCAN single point with band energies, 3 runs (48 atoms, 24 k-points): from 8 s (bands at 17 k-points) to 22 s (bands at 81 k-points) on 16 vCPUs (AMD EPYC), summing to 42 s.", "Together these used 21 vCPU-minutes."]}}